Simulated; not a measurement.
{"formula": "Rb4Re6S13", "space_group": "C2/c", "property": "spin–orbit splittings at the band edges", "method": {"name": "r²SCAN with spin–orbit coupling", "program": "dft", "known_error": "In our tests on 11 semiconductors with no atom heavier than tellurium, r²SCAN's split-off energies were typically 5% under the measured ones (in Carrier and Wei, arXiv:cond-mat/0403409), while its gaps are usually too narrow, and its spin splittings have had only one test against measurement (Sakano et al., arXiv:1205.3005)."}, "notes": ["The bands, and so the gap, were made self-consistent with spin–orbit coupling, with no atom moved.", "The crystal has an inversion, which with time reversal keeps every level twofold, so no band's spins are split.", "Coordinates of k are in the reciprocal axes of the conventional cell.", "The remaining notes are on the crystal's structure and ground state.", "The gap in r²SCAN+rVV10 is typically 20 to 30% too narrow, by our tests."], "structure": {"cell": {"a": 9.69, "b": 16.722, "c": 13.952, "beta": 99.53}, "sites": [["Rb", "8f", 0.227, 0.0289, 0.3379], ["Rb", "8f", 0.2354, 0.3617, 0.3833], ["Re", "8f", 0.1211, 0.2213, 0.0761], ["Re", "8f", 0.1355, 0.2097, 0.8912], ["Re", "8f", 0.1659, 0.3489, 0.9791], ["S", "4e", 0, 0.8582, 0.25], ["S", "8f", 0.052, 0.1911, 0.3224], ["S", "8f", 0.0541, 0.2794, 0.5496], ["S", "8f", 0.061, 0.4834, 0.9465], ["S", "8f", 0.0993, 0.0954, 0.991], ["S", "8f", 0.1535, 0.3505, 0.1494], ["S", "8f", 0.1848, 0.3312, 0.811]], "relaxed_in": "r²SCAN+rVV10", "starting_structure": "a calculated one from the Materials Project"}, "values": {"r²SCAN_gap_without_the_coupling_eV": 1.58, "r²SCAN_gap_with_the_coupling_eV": 1.54, "valence_top_at": "Γ", "conduction_bottom_at": "zone-boundary point k = (0.5, 0.5, −0.5)", "valence_spin_splitting_meV": 0, "valence_spin_splitting_coefficient_α_eV_Å": 0, "conduction_spin_splitting_meV": 0, "conduction_spin_splitting_coefficient_α_eV_Å": 0}, "ground_state": {"method": "r²SCAN+rVV10", "program": "dft", "energy_above_hull_meV_per_atom": 4, "magnetic_order": "none"}, "notes_on_the_results": {"notes": ["Without the coupling, neither edge is a threefold level that lies clear of the other bands, so no split-off energy is given."]}, "run_times": {"this_property": ["r²SCAN single point, 2 runs (46 atoms): 11 s (12 k-points) and 15 s (45 k-points) on 16 vCPUs (AMD EPYC).", "r²SCAN single point with band energies, 4 runs (46 atoms, 12 k-points): from 16 s (bands at 15 k-points) to 47 s (bands at 55 k-points) on 16 vCPUs (AMD EPYC), summing to 2.0 min.", "r²SCAN+SOC single point with band energies (46 atoms, 12 k-points, with a search for the band edges over many further k-points): 55 s on 16 vCPUs (AMD EPYC).", "Together these used 54 vCPU-minutes."]}}